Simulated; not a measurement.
{"formula": "Ti2RuRh", "space_group": "Fm-3m", "property": "plasma frequency and Fermi velocity", "method": {"name": "r²SCAN", "program": "The DFT code and BoltzTraP2 26.3.1", "known_error": "In our tests on 28 metals, its plasma frequencies missed the measured ones by 13% in the median and were mostly too high, most of all in the magnets Fe and FeSn, at 1.7 and 2.6 times the measured."}, "notes": ["BoltzTraP2 interpolated the bands from 120 irreducible k-points. The sums over the Fermi surface are at 300 K, without spin–orbit coupling. The plasma frequency is Drude's, unscreened. All electrons are taken to have one mean free path λ, which isn't calculated. Correlations that make electrons heavier are left out."], "structure": {"cell": {"a": 6.15}, "sites": [["Ti", "8c", 0.25, 0.25, 0.25], ["Ru", "4a", 0, 0, 0], ["Rh", "4b", 0.5, 0.5, 0.5]], "relaxed_in": "r²SCAN", "starting_structure": "a calculated one from the Materials Project"}, "values": {"plasma_frequency_eV": 4.58, "rms_fermi_velocity_1e5_m_per_s": 3.71, "resistivity_times_mean_free_path_1e-16_ohm_m2": 9.28}, "ground_state": {"method": "r²SCAN", "program": "dft", "energy_above_hull_meV_per_atom": 31, "magnetic_order": "none"}, "notes_on_the_results": {"notes": ["On their own k-mesh, these sums have 0.85 states per eV and atom at the Fermi level."]}, "run_times": {"this_property": ["r²SCAN single point with band energies, 3 runs (4 atoms, 9×9×9 k-mesh): from 5 s (bands at 56 k-points) to 15 s (bands at 320 k-points) on 4 vCPUs (Intel Xeon), summing to 30 s.", "BoltzTraP2, band interpolation and Boltzmann transport, 2 runs (4 atoms, 4 bands): 6 s (56 irreducible k-points) and 6 s (120 irreducible k-points) on 4 vCPUs (AMD EPYC).", "Together these used 2.8 vCPU-minutes."]}}